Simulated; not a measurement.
{"formula": "YCu2Ge2", "space_group": "I4/mmm", "property": "orbital make-up of the electronic states", "method": {"name": "r²SCAN, with Löwdin's projections of the states", "program": "our DFT code", "known_error": "In our tests on 61 crystals, our DFT code and VASP agreed within 0.05 eV on a centre and 1 point on a share nine times in ten, but another choice of orbitals often changes a share by 10 to 60% of itself, and typically moves a centre by 0.1 eV, or by 0.3 for an early metal's d and 0.7 for a metal's p."}, "notes": ["Our DFT code projects the states on free atoms' orbitals, made orthogonal by Löwdin's method, and our own script averages over energy, so counts and shares are approximate.", "A shell's centre is the mean energy of the middle 80% of its filled states, over all its element's atoms, and its marks are the means around their 10% and 90% points. Its count includes its share of the bonds, so a formally empty shell has one too.", "Energies are from the Fermi level, and states are counted down to −12 eV, or −17 for Y 4d, Ge 4s and Ge 4p. A shell may have gaps between its marks, so its centre is a mean and needn't be a level. Weight in a distant band can pull a mark far out, and the centre too.", "Densities of states are of both spins, and are converged to about 5%, except beside narrow peaks and in dips. Those at the Fermi level are averaged over about 0.1 eV, so beside a steep edge they take in its tail.", "The rest of the states lies in shells that aren't named, such as most elements' outer s, or in no orbital, as between the atoms. Most metals' empty p shells aren't projected on, so their neighbours' counts and shares take in part of that weight.", "The d shell of Y is wide enough to take in part of the neighbours' states, so its weight in the filled states and at the Fermi level can be too high."], "values": {"filled_shells": {"Y 4d": {"electrons_per_atom": 2.2, "centre_eV": -2.89, "lower_mark_eV": -8.6, "upper_mark_eV": -0.5}, "Cu 3d": {"electrons_per_atom": 9.7, "centre_eV": -3.65, "lower_mark_eV": -4.7, "upper_mark_eV": -2.4}, "Ge 4s": {"electrons_per_atom": 1.4, "centre_eV": -9.45, "lower_mark_eV": -11.3, "upper_mark_eV": -3.7}, "Ge 4p": {"electrons_per_atom": 3.3, "centre_eV": -3.63, "lower_mark_eV": -6.8, "upper_mark_eV": -1.0}}, "states_at_the_fermi_level_per_eV_per_atom": 0.22, "mean_states_per_eV_per_atom_in_ranges_from_the_fermi_level": {"−1.5 to 0 eV": 0.37, "−0.3 to 0 eV": 0.25, "0 to 0.3 eV": 0.19, "0 to 1.5 eV": 0.27}, "shares_at_the_fermi_level_percent": {"Ge 4p": 40, "Y 4d": 34, "Cu 3d": 15, "Ge 4s": 3, "the rest": 8}, "states_at_the_fermi_level_per_eV_per_atom_of_its_element": {"Y 4d": 0.38, "Cu 3d": 0.08, "Ge 4s": 0.017, "Ge 4p": 0.22}}, "structure": {"cell": {"a": 4.033, "c": 10.257}, "sites": [["Y", "2a", 0, 0, 0], ["Cu", "4d", 0, 0.5, 0.25], ["Ge", "4e", 0, 0, 0.3805]], "relaxed_in": "r²SCAN", "starting_structure": "a calculated one from the Materials Project"}, "ground_state": {"method": "r²SCAN", "program": "our DFT code", "energy_above_hull_meV_per_atom": 0, "magnetic_order": "none"}, "notes_on_the_results": {"notes": ["Within 1.5 eV of the Fermi level the density of states, per eV and atom and averaged over about 0.1 eV, is highest (0.60) at −1.45 eV. Within 1.5 eV of the Fermi level it is lowest (0.16) at +0.45 eV."]}, "run_times": {"this_property": ["Our DFT code, r²SCAN single point with density of states (5 atoms, 10×10×10 k-mesh, 18×18×18 k-mesh for the density of states): 37 s on 4 vCPUs (AMD EPYC)."]}}